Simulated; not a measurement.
{"formula": "Ta2Ni3S8", "space_group": "Pbam", "property": "point defect", "of": {"defect": "interstitial S"}, "method": {"name": "DD-RSH-CAM supercell at one k-point, with the atoms held where r²SCAN left them after a search in PBEsol, and corrected for its size", "program": "VASP 6.6.1, with our DFT code for the band gap and the permittivities, and pydefect 0.10.1 for the correction"}, "notes": ["Charges from +2 to −2 were calculated, in a supercell of 78 atoms whose images lie 10.0 Å apart. There, at one mean-value k-point, away from Γ, VASP relaxed 17 defect structures with PBEsol, and then, with r²SCAN, the best at each charge that the defect held. A relaxation stops, often at its first step in the second functional, once it is predicted to gain under 4 meV more in the first or 8 meV in the second, and that gain is counted. One that runs out of steps may have up to 50 meV left. The size correction (after Kumagai and Oba) uses a static permittivity of 12.1 to 17.7 by axis.", "VASP then ran DD-RSH-CAM on three of the defect's structures and on the perfect cell, with the atoms held. Those are the states that were stable in r²SCAN or might become so, and the hybrid hasn't tested any other charge. The valence-band top is the perfect cell's highest level, moved by r²SCAN's step from its k-point to the true top, and the gap of 0.9 eV is DD-RSH-CAM's by our DFT code. These values leave out spin–orbit coupling, which hardly changes the ground state's gap. DD-RSH-CAM's share of exact exchange falls from 100% at short range to 8% at long range, which is the inverse of the crystal's electronic permittivity, and is half way between at 0.4 Å. Where a band edge is made of d levels whose shell isn't full, DD-RSH-CAM's gap can be far too wide: by 1 to 3 eV in the monoxides from MnO to NiO (Liu et al., 2020, J. Phys.: Condens. Matter 32, 015502). In our tests it is 0.7 eV too wide in TiO₂, whose shell is empty, and in LiCoO₂, whose cobalt has no moment, it is 6.5 eV where HSE06 gives 4.2.", "Only its likeliest places were calculated, so a lower one may have been missed."], "caution": "Some of these results are doubtful; see the notes after them.", "values": {"stable_charges": null, "transition_levels": null}, "structure": {"cell": {"a": 10.36, "b": 14.264, "c": 3.327}, "sites": [["Ni", "2a", 0, 0, 0], ["Ni", "4g", 0.1484, 0.2681, 0], ["Ta", "4h", 0.1888, 0.8742, 0.5], ["S", "4g", 0.015, 0.8455, 0], ["S", "4g", 0.2122, -0.0002, 0], ["S", "4h", 0.0788, 0.3604, 0.5], ["S", "4h", 0.2321, 0.7086, 0.5]], "relaxed_in": "r²SCAN", "starting_structure": "a measured one from the Crystallography Open Database"}, "ground_state": {"method": "r²SCAN", "program": "our DFT code", "energy_above_hull_meV_per_atom": 0, "magnetic_order": "none"}, "notes_on_the_results": {"notes": ["Its levels in DD-RSH-CAM aren't settled, since not every run finished soundly.", "Counting from the valence-band top, the study from r²SCAN's energies, in HSE06's gap of 1.1 eV, has (+2/0) at 0.46 eV. That puts (+2/0) 0.63 eV below HSE06's conduction-band bottom.", "These further numbers aren't settled. By DD-RSH-CAM's own states, at +2 and 0, (+2/0) lies 0.39 eV above the valence-band top.", "The remaining notes are on the crystal's structure and ground state.", "At its size, the gap in r²SCAN is typically 20 to 40% too narrow, by our tests, and can be under half the real one."], "on_the_method": {"known_error": "This sort of defect wasn't checked systematically, but donors' levels deeper than 0.1 eV were 0.4 eV from measured ones on average, and anion vacancies' 0.2 eV."}}, "run_times": {"this_property": ["Our DFT code, r²SCAN DFPT permittivity and Born charges with their ground state (26 atoms, 60 k-points, 144-point k-mesh for the density and further k-points of its own for the field's response): 4.7 min on 16 vCPUs (AMD EPYC).", "Our DFT code, RPA@r²SCAN dielectric matrix at one q-point with its ground state (26 atoms, 3 k-points, 2,051 empty bands, 150 eV screening cutoff): 2.3 min on 16 vCPUs (AMD EPYC).", "Our DFT code, DD-RSH-CAM single point, 2 runs (26 atoms, 32 k-points): 4.1 to 4.2 min each on 32 vCPUs (AMD EPYC).", "Our DFT code, DD-RSH-CAM's screened stand-in single point with band energies (26 atoms, 32 k-points, bands at 6 k-points): 6.5 min on 32 vCPUs (AMD EPYC).", "Our DFT code, HSE06 single point with band energies (26 atoms, 32 k-points, bands at 6 k-points): 5.5 min on 32 vCPUs (AMD EPYC).", "Our DFT code, HSE06 single point (26 atoms, 32 k-points): 3.2 min on 32 vCPUs (AMD EPYC).", "Our DFT code, r²SCAN single point with band energies (26 atoms, 40 k-points, bands at 4 k-points): 34 s on 4 vCPUs (AMD EPYC).", "Our DFT code, r²SCAN DFPT Γ-point phonons, permittivity and Born charges with their ground state (26 atoms, 60 k-points, 144-point k-mesh for the density and further k-points of its own for the field's response): 17 s on one H100 GPU.", "pydefect, finite-size charge corrections, 16 runs: 2 to 3 s each on 4 vCPUs (AMD EPYC), summing to 37 s.", "Its runs, timed or not, include those on the perfect crystal, and the semilocal search for the defect's structures."]}}